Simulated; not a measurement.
{"material": "amorphous Ga₀.₉Ti₀.₁O₁.₅₅ on InAlAs₂", "family": "amorphous insulators on silicon, germanium and other cubic channels", "design": {"channel": "InAlAs2", "host": "Ga", "guest": "Ti", "share": 0.1, "nitrogen": 0}, "what": "one cell of amorphous Ga₀.₉Ti₀.₁O₁.₅₅", "formula": "Ga42Ti5O73", "method": "Quenched from the melt with the learned potential PET-MAD, which also gave the vibrations, and relaxed with its cell in r²SCAN (our DFT code). The gap with vibrations is from one snapshot, so its difference from the gap at rest is noisy. A gap is at Γ. It passes over one filled level for every 20 anions, and up to as many empty ones that are spread over fewer than ten atoms. The optical permittivity is from r²SCAN in VASP.", "check_against_measurements": {"summary": "This method failed its check, against internal photoemission from one group on 12 channels and photoemission from seven groups on silicon. Between channels, a change in the insulator's conduction edge over the channel's valence edge was 0.68 eV off (root mean square), where 0.5 was allowed and predicting no change gives 0.70. A change of insulator was 0.69 eV off for electrons, against 0.64, and 0.87 for holes, against 0.92. Without silica, both were about twice as far off as predicting no change. Against internal photoemission, the conduction edges of insulators other than silica lay 0.5 eV too low on silicon, on average, and 0.5 eV too high on germanium. Barriers for holes were 0.7 eV too high on average, and Al₂O₃'s and HfO₂'s on silicon 0.9 to 2.3 eV too high. Nine of the alloy channels weren't compared, SiGe among them. The channel's gap, which the barrier for electrons subtracts, is unchecked, as are the density, the permittivity and the bonds.", "properties": {}}, "caveats": ["By our own rule, a cell is partly crystallised if its cations' strongest Bragg peak is over half a perfect crystal's. Glassy ones have 0.15 to 0.4 of it, and some lie between.", "The hybrid's gaps of these glasses can miss those of real films by about 2 eV either way. Silica's is 9.9 eV against a measured 8.9 (Afanas'ev and Stesmans, 2000)."], "quench_ps": 15.0, "partly_crystallised": false, "density_g_cm3": 4.988, "optical_permittivity_zz": 3.641, "gap_ev": {"r2scan": 3.02, "hse06": 4.13, "dielectric_dependent_pbe0": 5.114, "dielectric_dependent_pbe0_with_vibrations": 4.836}, "cations": {"Ga": {"anions_around": 4.619, "median_bond_angstrom": 1.894}, "Ti": {"anions_around": 5.8, "median_bond_angstrom": 1.977}}, "largest_force_left_ev_angstrom": 0.028, "structure_from_learned_potential": {"lattice_angstrom": [[11.307, 0.0, 0.0], [0.0, 11.307, 0.0], [0.0, 0.0, 11.307]], "sites_fractional": [["O", 0.6267, 0.8292, 0.752], ["Ga", 0.5292, 0.3551, 0.9748], ["Ga", 0.6818, 0.7965, 0.0286], ["Ga", 0.1315, 0.0832, 0.7107], ["Ti", 0.8338, 0.7012, 0.5376], ["O", 0.7835, 0.8763, 0.5288], ["O", 0.2231, 0.6137, 0.5724], ["O", 0.9174, 0.9555, 0.9143], ["O", 0.0023, 0.1713, 0.7767], ["Ga", 0.1912, 0.4937, 0.2168], ["O", 0.5932, 0.0307, 0.6062], ["Ga", 0.5423, 0.5388, 0.4473], ["O", 0.1008, 0.3912, 0.6304], ["O", 0.0809, 0.7446, 0.2859], ["Ga", 0.9266, 0.8002, 0.2839], ["Ga", 0.1369, 0.6733, 0.4286], ["O", 0.5443, 0.0185, 0.1434], ["Ga", 0.354, 0.7214, 0.5864], ["O", 0.6613, 0.059, 0.3747], ["Ga", 0.5416, 0.9239, 0.8612], ["O", 0.6875, 0.9554, 0.9345], ["O", 0.443, 0.4165, 0.3956], ["O", 0.5721, 0.4755, 0.5953], ["O", 0.9201, 0.9552, 0.3457], ["O", 0.0874, 0.3583, 0.2207], ["O", 0.1433, 0.8093, 0.0052], ["Ga", 0.4616, 0.158, 0.1388], ["O", 0.7196, 0.852, 0.1832], ["Ga", 0.8647, 0.6053, 0.0827], ["O", 0.2251, 0.2838, 0.4268], ["O", 0.1365, 0.5735, 0.0794], ["O", 0.8113, 0.7105, 0.3578], ["Ga", 0.8292, 0.3594, 0.9263], ["O", 0.044, 0.9925, 0.5837], ["O", 0.5169, 0.8158, 0.9892], ["O", 0.116, 0.1117, 0.2757], ["O", 0.7004, 0.6414, 0.1091], ["O", 0.854, 0.7528, 0.7055], ["Ga", 0.801, 0.8745, 0.8056], ["Ga", 0.6671, 0.4772, 0.1482], ["O", 0.1722, 0.665, 0.8321], ["O", 0.3394, 0.9926, 0.0251], ["Ga", 0.4426, 0.8878, 0.1228], ["Ga", 0.686, 0.0084, 0.2259], ["Ga", 0.8486, 0.6227, 0.8151], ["O", 0.885, 0.522, 0.9462], ["Ga", 0.622, 0.8739, 0.5774], ["Ga", 0.4529, 0.3937, 0.2346], ["Ga", 0.9603, 0.0741, 0.236], ["O", 0.9386, 0.2767, 0.0228], ["O", 0.8385, 0.3689, 0.7516], ["O", 0.2993, 0.3724, 0.1952], ["O", 0.4428, 0.644, 0.7145], ["Ga", 0.3702, 0.7459, 0.3252], ["O", 0.6208, 0.5534, 0.3047], ["O", 0.4445, 0.8643, 0.5861], ["Ga", 0.1052, 0.6643, 0.6738], ["Ga", 0.1815, 0.7334, 0.15], ["O", 0.5097, 0.7893, 0.2517], ["O", 0.5519, 0.2694, 0.208], ["O", 0.1885, 0.9887, 0.8379], ["O", 0.5056, 0.471, 0.0958], ["Ga", 0.9914, 0.8686, 0.0252], ["Ga", 0.9366, 0.3401, 0.176], ["O", 0.8176, 0.5475, 0.5746], ["Ga", 0.6647, 0.7126, 0.2677], ["Ga", 0.4195, 0.4843, 0.7393], ["O", 0.9286, 0.7495, 0.1217], ["O", 0.3242, 0.1296, 0.2183], ["O", 0.6843, 0.2987, 0.4346], ["O", 0.7993, 0.7488, 0.923], ["Ti", 0.6238, 0.1615, 0.4935], ["O", 0.4377, 0.2168, 0.982], ["Ga", 0.1104, 0.3909, 0.4667], ["O", 0.2633, 0.0474, 0.5986], ["Ga", 0.8047, 0.0655, 0.9761], ["Ga", 0.841, 0.2707, 0.4257], ["O", 0.9464, 0.3782, 0.4798], ["Ti", 0.3087, 0.1065, 0.9136], ["Ti", 0.6662, 0.4022, 0.7005], ["O", 0.6794, 0.2444, 0.6608], ["O", 0.4591, 0.1769, 0.5165], ["Ga", 0.8946, 0.9903, 0.5099], ["O", 0.1801, 0.1577, 0.0106], ["Ga", 0.2095, 0.245, 0.2631], ["Ga", 0.6053, 0.6678, 0.7035], ["O", 0.9887, 0.5688, 0.7379], ["Ga", 0.0669, 0.2357, 0.9233], ["O", 0.3417, 0.3826, 0.6388], ["Ga", 0.1841, 0.9163, 0.544], ["O", 0.6907, 0.3735, 0.0138], ["O", 0.4327, 0.0253, 0.8013], ["O", 0.8143, 0.0652, 0.1368], ["O", 0.0076, 0.7127, 0.5267], ["Ga", 0.2117, 0.359, 0.7474], ["O", 0.7803, 0.1927, 0.8809], ["O", 0.5395, 0.3926, 0.8129], ["Ga", 0.1696, 0.5294, 0.9256], ["O", 0.2504, 0.8062, 0.4423], ["O", 0.891, 0.2228, 0.28], ["O", 0.8093, 0.0173, 0.7231], ["O", 0.1348, 0.5206, 0.3724], ["Ga", 0.3711, 0.3104, 0.4973], ["O", 0.3051, 0.4606, 0.8537], ["O", 0.8392, 0.4715, 0.1824], ["Ga", 0.4258, 0.0294, 0.6289], ["O", 0.0984, 0.3885, 0.8753], ["O", 0.0469, 0.9725, 0.1333], ["Ga", 0.94, 0.446, 0.6391], ["O", 0.6475, 0.7061, 0.5491], ["O", 0.1969, 0.8141, 0.6772], ["O", 0.2915, 0.8649, 0.1996], ["Ga", 0.2088, 0.0214, 0.1567], ["O", 0.4316, 0.6588, 0.4515], ["Ti", 0.8281, 0.1691, 0.7198], ["Ga", 0.1911, 0.828, 0.8466], ["O", 0.29, 0.636, 0.2323], ["O", 0.6969, 0.5613, 0.7833], ["O", 0.8487, 0.1459, 0.5363], ["O", 0.2378, 0.2003, 0.7828]]}, "structure_after_r2scan": {"lattice_angstrom": [[11.213, 0.299, -0.024], [0.299, 11.579, 0.07], [-0.024, 0.07, 11.125]], "sites_fractional": [["O", 0.6259, 0.8238, 0.7501], ["Ga", 0.5359, 0.3477, 0.994], ["Ga", 0.6957, 0.7944, 0.0371], ["Ga", 0.1313, 0.082, 0.7042], ["Ti", 0.8354, 0.7023, 0.5361], ["O", 0.7837, 0.8772, 0.5266], ["O", 0.2193, 0.6191, 0.5847], ["O", 0.9235, 0.9432, 0.9136], ["O", 0.9991, 0.1655, 0.7716], ["Ga", 0.1793, 0.5073, 0.2119], ["O", 0.5932, 0.0288, 0.6126], ["Ga", 0.5455, 0.5243, 0.4425], ["O", 0.0998, 0.3904, 0.6141], ["O", 0.0797, 0.7617, 0.2943], ["Ga", 0.9179, 0.8103, 0.2761], ["Ga", 0.1384, 0.6777, 0.4346], ["O", 0.5483, 0.0154, 0.1491], ["Ga", 0.3548, 0.7228, 0.5904], ["O", 0.658, 0.0603, 0.3775], ["Ga", 0.5454, 0.9165, 0.8633], ["O", 0.6906, 0.9519, 0.9342], ["O", 0.4467, 0.41, 0.388], ["O", 0.5833, 0.4693, 0.5947], ["O", 0.9171, 0.9598, 0.3448], ["O", 0.0784, 0.3645, 0.2534], ["O", 0.1722, 0.8077, 0.013], ["Ga", 0.4536, 0.1469, 0.1223], ["O", 0.734, 0.8526, 0.1941], ["Ga", 0.9096, 0.5929, 0.0948], ["O", 0.227, 0.29, 0.4264], ["O", 0.0858, 0.5538, 0.0747], ["O", 0.8251, 0.708, 0.3584], ["Ga", 0.8372, 0.3614, 0.928], ["O", 0.0462, 0.9822, 0.5873], ["O", 0.5275, 0.8161, 0.9973], ["O", 0.1107, 0.1274, 0.2567], ["O", 0.7192, 0.6468, 0.1167], ["O", 0.8591, 0.7457, 0.7061], ["Ga", 0.8073, 0.8689, 0.805], ["Ga", 0.6758, 0.4944, 0.1426], ["O", 0.0981, 0.7084, 0.8348], ["O", 0.3447, 0.9994, 0.0319], ["Ga", 0.4519, 0.8884, 0.1304], ["Ga", 0.6928, 0.0068, 0.2306], ["Ga", 0.8463, 0.6204, 0.8175], ["O", 0.8939, 0.5193, 0.9471], ["Ga", 0.6231, 0.8738, 0.5755], ["Ga", 0.4457, 0.3968, 0.2236], ["Ga", 0.9607, 0.072, 0.2324], ["O", 0.944, 0.2749, 0.0285], ["O", 0.8345, 0.3632, 0.7534], ["O", 0.2886, 0.3831, 0.1866], ["O", 0.4455, 0.6427, 0.7176], ["Ga", 0.3806, 0.7396, 0.3273], ["O", 0.635, 0.5511, 0.3093], ["O", 0.4519, 0.866, 0.5681], ["Ga", 0.0877, 0.6655, 0.6758], ["Ga", 0.1924, 0.77, 0.1731], ["O", 0.5229, 0.7812, 0.2582], ["O", 0.5376, 0.2728, 0.1591], ["O", 0.1846, 0.992, 0.8379], ["O", 0.5106, 0.4832, 0.1007], ["Ga", 0.0102, 0.8597, 0.0226], ["Ga", 0.9376, 0.333, 0.1842], ["O", 0.8431, 0.5542, 0.5716], ["Ga", 0.6765, 0.7063, 0.2756], ["Ga", 0.3987, 0.4955, 0.7518], ["O", 0.936, 0.7504, 0.1162], ["O", 0.3257, 0.1378, 0.2195], ["O", 0.6711, 0.2916, 0.4333], ["O", 0.7985, 0.7456, 0.9188], ["Ti", 0.6206, 0.158, 0.5], ["O", 0.4341, 0.2102, 0.9625], ["Ga", 0.0924, 0.3915, 0.4423], ["O", 0.2611, 0.0476, 0.5897], ["Ga", 0.807, 0.0545, 0.9724], ["Ga", 0.8307, 0.2631, 0.4259], ["O", 0.9333, 0.3649, 0.479], ["Ti", 0.3172, 0.1069, 0.8991], ["Ti", 0.6543, 0.3976, 0.7176], ["O", 0.6727, 0.244, 0.6699], ["O", 0.455, 0.1788, 0.5184], ["Ga", 0.8938, 0.9858, 0.5133], ["O", 0.1832, 0.1554, 0.0071], ["Ga", 0.2118, 0.252, 0.2637], ["Ga", 0.6065, 0.6666, 0.7027], ["O", 0.9955, 0.5507, 0.7495], ["Ga", 0.0634, 0.2249, 0.9185], ["O", 0.3475, 0.384, 0.6467], ["Ga", 0.1934, 0.9117, 0.5487], ["O", 0.6975, 0.3856, 0.0105], ["O", 0.4297, 0.0145, 0.7979], ["O", 0.8164, 0.0606, 0.135], ["O", 0.0116, 0.7279, 0.5347], ["Ga", 0.205, 0.3611, 0.7398], ["O", 0.783, 0.1882, 0.887], ["O", 0.5243, 0.4043, 0.8293], ["Ga", 0.0999, 0.5291, 0.9029], ["O", 0.2544, 0.7996, 0.4461], ["O", 0.8811, 0.2173, 0.278], ["O", 0.8106, 0.0129, 0.7257], ["O", 0.1268, 0.533, 0.3717], ["Ga", 0.3697, 0.3169, 0.4997], ["O", 0.2562, 0.495, 0.8321], ["O", 0.8474, 0.4697, 0.1848], ["Ga", 0.4252, 0.0254, 0.6197], ["O", 0.0884, 0.3702, 0.8663], ["O", 0.0575, 0.9657, 0.1334], ["Ga", 0.9394, 0.4342, 0.641], ["O", 0.6555, 0.707, 0.5494], ["O", 0.2434, 0.819, 0.685], ["O", 0.311, 0.8697, 0.2189], ["Ga", 0.2076, 0.0434, 0.1402], ["O", 0.4326, 0.6464, 0.456], ["Ti", 0.8229, 0.1628, 0.7236], ["Ga", 0.1927, 0.8345, 0.8436], ["O", 0.2839, 0.6405, 0.2269], ["O", 0.7005, 0.5566, 0.7807], ["O", 0.8417, 0.1395, 0.5379], ["O", 0.2384, 0.1998, 0.7755]]}, "run_times": ["r²SCAN and HSE06 on the channel's crystal in our DFT code (8 atoms): 322 s on 16 vCPUs (Intel Xeon).", "melt, quench and vibrations of the glass with PET-MAD, 6 runs (120 atoms): 1,070 to 3,274 s each on 4 vCPUs (AMD EPYC, Intel Xeon).", "r²SCAN relaxation of the glass in our DFT code, 6 runs (120 atoms): 166 to 704 s each on 16 vCPUs (AMD EPYC, Intel Xeon).", "levels of the glass in our DFT code, once with HSE06 and twice with dielectric-dependent PBE0, 6 runs (120 atoms): 421 to 1,448 s each on 16 vCPUs (AMD EPYC, Intel Xeon).", "melt and quench of the insulator on the channel with PET-MAD, 10 runs (263 atoms): 583 to 2,825 s each on 16 vCPUs (AMD EPYC, Intel Xeon).", "r²SCAN relaxation of the stack in our DFT code, 10 runs (263 atoms): 262 to 551 s each on 16 vCPUs (AMD EPYC, Intel Xeon)."]}